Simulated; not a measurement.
{"molecule": "Sc(OH)", "what": "How hydroxoscandium ionises, takes up an electron and breaks into ions, in the gas", "formula": "HOSc", "ligands": {"OH": "hydroxo"}, "about": "Each species is calculated as one molecule in vacuum, in its lowest form found. Molecules are chosen to fill series, and some have never been made.", "series": ["The ions of M(OH), in the gas", "The ions of ScX, in the gas", "The ions of Sc(OH)ₙ, in the gas", "Ions by the loss of OH from M(OH), in the gas", "Ions by the loss of X from ScX, in the gas", "Ions by the loss of OH from Sc(OH)ₙ, in the gas"], "method": {"program": "PySCF 2.15.1, with density fitting. Our own code converges most of its orbitals, by direct minimisation, moves the atoms, and does some of its sums in a faster order.", "structures": "Relaxed in ωB97X-D3(BJ) and def2-TZVP (def2-SVP on C and H past 12 atoms), with core potentials beyond Kr, and with diffuse s and p functions for an anion. Differences of its forces gave the harmonic vibrations. Hirshfeld's charges and spins rest on spherical, spin-restricted Hartree–Fock atoms in their ground configurations, with fractional fillings.", "search": "A neutral's shapes, conformers and spins were searched with the learned potential OrbMol-v2, and then with DFT. Each ion was relaxed in its likely spins, first in def2-SVP, from the neutral's structure, from forms that the potential proposed and, with up to 8 atoms, from stretched and bent ones. It's the lowest form that any start reached, even if its bonds changed. Other isomers weren't searched for, and may lie lower.", "energies": "Differences of single points on those structures, with all electrons and scalar relativity (X2C), in x2c-TZVPPall with diffuse s, p and d functions (on H, x2c-TZVPall with a diffuse s). Each electronic state is the lowest found in ωB97X-D3(BJ), and the other methods start from it. Open shells are unrestricted, and so is a singlet where that was found to lower it. The main method is ωB97M-V, whose VV10 term is added after convergence, and B2GP-PLYP is a double hybrid. Each species has the spin that is lowest in ωB97M-V, unless all three other functionals put another lower. PBE0, and r²SCAN more so, tend to spread a hole or an extra electron too widely, which makes such ions too stable. An anion counts only if it holds its electron, in ωB97M-V and at its own structure, since the energy of one that doesn't depends on the basis.", "CCSD(T)": "On BHandHLYP's determinant of the same state, in x2c-QZVPPall with diffuse s to f functions (on H, x2c-TZVPPall with diffuse s and p). The empty orbitals are cut to the natural ones with fillings over about 10⁻⁴, and MP2 adds the rest. The valence is correlated, with the outer core of groups 1 to 12 and the filled d shell of groups 13 and 14. It isn't extrapolated to a complete basis.", "shared_terms": "Every method's value includes the same spin–orbit shift, from two-component X2C with Boettger's screening, in a split-valence basis, with 30% exact and 70% non-collinear Slater exchange, whose spin part is scaled where a transition metal's spin would otherwise change. In tests that scaling itself lowered a state by up to 0.14 eV (2% of an ionisation energy), and which states had it isn't recorded. The shift can also miss much of a degenerate level's lowering, which matters most in small radicals of heavy metals. Adiabatic values and thresholds are for 0 K, with the same unscaled zero-point energies. Vertical ones have none. An affinity is positive where the anion lies below the neutral.", "neutrals_whose_search_was_refined_in_PBE0-D3(BJ)_in_dft": ["OH"]}, "checks_against_measurements": ["On 24 measured vertical ionisation energies of transition metals' compounds (d⁰ and d¹⁰ halides and oxides, metallocenes and two carbonyls), ωB97M-V is off by a mean of 0.22 eV (2.3%), which passes the limit of 5% that was set beforehand, as do its trends. It had no case like this one, so this counts as unchecked.", "On 23 measured adiabatic ionisation energies of transition metals' compounds (small oxides, carbonyls, Cp compounds and three monofluorides), ωB97M-V is off by a mean of 0.22 eV (2.9%), which passes the limit of 5% that was set beforehand, as do its trends. It had no case like this one, so this counts as unchecked.", "On 36 measured adiabatic electron affinities of transition metals' compounds (mostly oxides and carbonyls, with only two halides), ωB97M-V is off by a mean of 0.20 eV (9.8%), which passes the limit of 12% that was set beforehand, as do its trends. It had no case like this one, so this counts as unchecked.", "On 14 measured vertical detachment energies (two thirds of them of metal halides' closed-shell anions), ωB97M-V is off by a mean of 0.13 eV (2.7%), but that is too few to judge. It gave no value for 1 more. Its mean signed error is -2.0%, and its largest is 0.22 eV. Its differences between related molecules are 17% off, and 5 of the 5 that are clearly not zero have the right sign. The other methods' mean errors are PBE0-D3(BJ) 11.1% on 14, r²SCAN-D4 15.0% on 14, B2GP-PLYP-D3(BJ) 5.4% on 14, CCSD(T) 1.2% on 14.", "On 16 measured thresholds of dissociative ionisation (of halomethanes, three hydrides and three carbonyls), ωB97M-V is off by a mean of 0.25 eV (2.1%), which passes the limit of 3% that was set beforehand, as do its trends. It had no case like this one, so this counts as unchecked.", "Vertical affinities and the other thresholds have no check of their own."], "check_of_the_search": "120 of these molecules, of up to 25 atoms, were drawn at random and calculated again from other starts, with twice the search. Of 63 main-group ones, 59 kept their ionisation energies and adiabatic affinity within 0.05 eV (about 0.5% of an ionisation energy), and in 1 a value changed by over 0.2 eV or only one search found the ion. Of 57 with a transition metal, 54 kept their ionisation energies and adiabatic affinity within 0.05 eV (about 0.5% of an ionisation energy), and in none a value changed by over 0.2 eV or only one search found the ion.", "check_in_a_second_code": "Psi4 1.11 repeated ωB97M-V's single points for 56 small molecules drawn at random, from its own first guess and with no search for the electronic state. Of 99 adiabatic ionisation energies and affinities, 88 agree within 0.02 eV (about 0.2% of an ionisation energy, or 1% of an affinity), and 9 differ by over 0.1 eV. In 8 of those Psi4's total energies are the higher, as they would be if it stopped in a higher state. The median difference is 0.3 meV. ", "doubts": ["Some of these results are doubtful; see the notes after them."], "ionisation": {"vertical_ionisation_energy": {"eV": {"ωB97M-V": 6.15, "PBE0-D3(BJ)": 6.08, "r²SCAN-D4": 6.03, "B2GP-PLYP-D3(BJ)": 6.28, "CCSD(T)": 6.54}, "agreement": "They agree on its sign, and span 0.51 eV (8% of ωB97M-V's).", "of_which_eV": {"spin–orbit": 0.0}}, "adiabatic_ionisation_energy": {"eV": {"ωB97M-V": 6.17, "PBE0-D3(BJ)": 6.1, "r²SCAN-D4": 6.13, "B2GP-PLYP-D3(BJ)": 6.29, "CCSD(T)": 6.56}, "agreement": "They agree on its sign, and span 0.46 eV (7% of ωB97M-V's).", "of_which_eV": {"zero-point": 0.02, "spin–orbit": 0.0}}, "the_ion's_relaxation_from_the_neutral's_structure_in_ωB97M-V_eV": 0.0, "the_orbital_that_is_emptied_in_ωB97M-V": {"percent_on": {"Sc 4s": 78, "Sc 3d": 14, "beyond the free atoms' filled and partly filled shells": 8}, "rms_radius_Å": 1.9, "note": "One of the two states is a broken-symmetry singlet, which can make this orbital too local.", "without_that_electron_it_is_a": "doublet"}}, "attachment": {"vertical_electron_affinity": {"eV": {"ωB97M-V": 0.31, "PBE0-D3(BJ)": 0.47, "r²SCAN-D4": 0.43, "B2GP-PLYP-D3(BJ)": 0.26, "CCSD(T)": 0.22}, "agreement": "They agree on its sign, and span 0.25 eV (81% of ωB97M-V's).", "of_which_eV": {"spin–orbit": 0.0}}, "adiabatic_electron_affinity": {"eV": {"ωB97M-V": 0.48, "PBE0-D3(BJ)": 0.59, "r²SCAN-D4": 0.53, "B2GP-PLYP-D3(BJ)": 0.42, "CCSD(T)": 0.39}, "agreement": "They agree on its sign, and span 0.20 eV (42% of ωB97M-V's).", "of_which_eV": {"zero-point": 0.04, "spin–orbit": 0.0}}, "anion's_vertical_detachment_energy": {"eV": {"ωB97M-V": 0.6, "PBE0-D3(BJ)": 0.72, "r²SCAN-D4": 0.63, "B2GP-PLYP-D3(BJ)": 0.58, "CCSD(T)": 0.57}, "agreement": "They agree on its sign, and span 0.15 eV (25% of ωB97M-V's).", "of_which_eV": {"spin–orbit": 0.0}}, "the_ion's_relaxation_from_the_neutral's_structure_in_ωB97M-V_eV": -0.12, "the_extra_electron's_orbital_in_the_relaxed_anion_in_ωB97M-V": {"percent_on": {"Sc 3d": 77, "beyond the free atoms' filled and partly filled shells": 23}, "rms_radius_Å": 1.2, "note": "One of the two states is a broken-symmetry singlet, which can make this orbital too local.", "without_that_electron_it_is_a": "singlet"}}, "breaking": {"a_threshold_is": "The least energy that an electron has to bring, for two parts at rest in their lowest forms. An ion can appear later than that, since no barrier or rate of breaking is calculated, and attachment happens only at the molecule's resonances, which aren't calculated either. A negative threshold means that the step gives out energy. To break a bond into neutrals or an ion pair, an electron usually has to excite the molecule first, which can take several eV more than the energy given. Only the breaks that are listed were calculated, and another, such as one within a ligand or the loss of H2 or HX, may need less.", "breaks": [{"parts": [{"species": "Sc", "name": "scandium atom", "spins": {"Sc": "doublet", "Sc⁺": "triplet"}, "in_ωB97M-V_eV": {"adiabatic ionisation energy": 6.47}, "notes": ["The lowest form found of Sc⁻ doesn't hold its electron in ωB97M-V."]}, {"species": "OH", "name": "hydroxyl radical", "spins": {"OH": "doublet", "OH⁺": "triplet", "OH⁻": "singlet"}, "in_ωB97M-V_eV": {"adiabatic ionisation energy": 12.98, "adiabatic electron affinity": 1.7}}], "thresholds": [{"bond dissociation energy at 0 K": "Sc(OH) → Sc + OH", "eV": {"ωB97M-V": 4.83, "PBE0-D3(BJ)": 4.87, "r²SCAN-D4": 5.13, "B2GP-PLYP-D3(BJ)": 4.9, "CCSD(T)": 5.11}, "agreement": "They agree on its sign, and span 0.30 eV (6% of ωB97M-V's).", "of_which_eV": {"zero-point": -0.1, "spin–orbit": 0.0}}, {"dissociative ionisation": "e⁻ + Sc(OH) → Sc⁺ + OH + 2 e⁻", "eV": {"ωB97M-V": 11.31, "PBE0-D3(BJ)": 11.21, "r²SCAN-D4": 11.25, "B2GP-PLYP-D3(BJ)": 11.36, "CCSD(T)": 11.67}, "agreement": "They agree on its sign, and span 0.46 eV (4% of ωB97M-V's).", "of_which_eV": {"zero-point": -0.1, "spin–orbit": 0.0}, "dissociation_energy_of_Sc(OH)⁺_into_these_in_ωB97M-V_eV": 5.14}, {"dissociative ionisation": "e⁻ + Sc(OH) → Sc + OH⁺ + 2 e⁻", "eV": {"ωB97M-V": 17.81, "PBE0-D3(BJ)": 17.82, "r²SCAN-D4": 18.12, "B2GP-PLYP-D3(BJ)": 17.83, "CCSD(T)": 18.04}, "agreement": "They agree on its sign, and span 0.31 eV (2% of ωB97M-V's).", "of_which_eV": {"zero-point": -0.14, "spin–orbit": 0.0}, "dissociation_energy_of_Sc(OH)⁺_into_these_in_ωB97M-V_eV": 11.64}, {"dissociative attachment": "e⁻ + Sc(OH) → Sc + OH⁻", "eV": {"ωB97M-V": 3.13, "PBE0-D3(BJ)": 3.29, "r²SCAN-D4": 3.51, "B2GP-PLYP-D3(BJ)": 3.16, "CCSD(T)": 3.33}, "agreement": "They agree on its sign, and span 0.38 eV (12% of ωB97M-V's).", "of_which_eV": {"zero-point": -0.1, "spin–orbit": 0.0}, "dissociation_energy_of_Sc(OH)⁻_into_these_in_ωB97M-V_eV": 3.61}, {"ion pair": "e⁻ + Sc(OH) → Sc⁺ + OH⁻ + e⁻", "eV": {"ωB97M-V": 9.6, "PBE0-D3(BJ)": 9.63, "r²SCAN-D4": 9.64, "B2GP-PLYP-D3(BJ)": 9.63, "CCSD(T)": 9.89}, "agreement": "They agree on its sign, and span 0.29 eV (3% of ωB97M-V's).", "of_which_eV": {"zero-point": -0.1, "spin–orbit": 0.0}}]}], "notes": ["In ωB97M-V the lowest dissociative ionisation here is e⁻ + Sc(OH) → Sc⁺ + OH + 2 e⁻, at 11.31 eV. It's the lowest in the other methods too."]}, "structures": [{"species": "Sc(OH)", "spin": "singlet", "⟨S²⟩_in_ωB97M-V": 0.17, "spins_relaxed": ["singlet", "triplet"], "electronic_energies_of_other_low_spins_over_this_one_eV": {"triplet": {"ωB97M-V": 0.31, "PBE0-D3(BJ)": 0.1, "r²SCAN-D4": 0.08, "B2GP-PLYP-D3(BJ)": 0.33}}, "starts_relaxed": {"by the learned potential": 18, "by DFT": 10}, "in_ωB97X-D3(BJ)": {"parts": [{"part": "Sc", "count": 1, "Hirshfeld_charge_e": 0.24, "Hirshfeld_spin": 0.0}, {"part": "OH", "count": 1, "distances_Å": {"Sc–O": 1.815}, "Hirshfeld_charge_e": -0.24, "Hirshfeld_spin": 0.0}], "zero_point_energy_eV": 0.33, "harmonic_wavenumbers_cm⁻¹": "283 298 745 4002", "atoms_Å": "Sc 0.000 0.000 0.000; O -0.245 1.226 -1.316; H -0.365 1.874 -2.005"}}, {"species": "Sc(OH)⁺", "spin": "doublet", "⟨S²⟩_in_ωB97M-V": 0.75, "starts_relaxed": {"by the learned potential": 14, "by DFT": 5}, "in_ωB97X-D3(BJ)": {"parts": [{"part": "Sc", "count": 1, "Hirshfeld_charge_e": 1.19, "Hirshfeld_spin": 1.0}, {"part": "OH", "count": 1, "distances_Å": {"Sc–O": 1.809}, "Hirshfeld_charge_e": -0.19, "Hirshfeld_spin": 0.0}], "zero_point_energy_eV": 0.348, "harmonic_wavenumbers_cm⁻¹": "422 434 812 3938", "atoms_Å": "Sc 0.000 0.000 0.000; O -0.255 1.214 -1.317; H -0.387 1.858 -2.015"}}, {"species": "Sc(OH)⁻", "spin": "doublet", "⟨S²⟩_in_ωB97M-V": 0.75, "spins_relaxed": ["doublet", "quartet"], "starts_relaxed": {"by the learned potential": 28, "by DFT": 7}, "in_ωB97X-D3(BJ)": {"parts": [{"part": "Sc", "count": 1, "Hirshfeld_charge_e": -0.63, "Hirshfeld_spin": 0.99}, {"part": "OH", "count": 1, "distances_Å": {"Sc–O": 1.932}, "Hirshfeld_charge_e": -0.37, "Hirshfeld_spin": 0.01}], "zero_point_energy_eV": 0.29, "harmonic_wavenumbers_cm⁻¹": "58i 51 600 4022", "atoms_Å": "Sc 0.000 0.000 0.000; O -0.258 1.295 -1.410; H -0.386 1.938 -2.100"}}], "notes_on_the_results": {"doubts": ["ωB97M-V is 0.39 eV from CCSD(T) for the adiabatic ionisation energy (and over 0.35 eV for the vertical ionisation energy and 1 threshold), so the main value is unsure.", "In ωB97M-V, Sc(OH) is a mixture of spins (⟨S²⟩ is 0.17, against 0.00 for a pure singlet), and no energy is corrected for that.", "In r²SCAN-D4, Sc⁺ slid away from the electronic state that it started in.", "The lowest state of Sc(OH)⁺ at the neutral's structure differs from the neutral's by more than one electron's orbital, so a spectrum's first strong band may be another's.", "In ωB97M-V, Sc(OH) at the anion's structure is a mixture of spins (⟨S²⟩ is 0.33, against 0.00 for a pure singlet), and no energy is corrected for that."]}, "run_times": ["search over shapes, conformers and spins, with the learned potential OrbMol-v2 (3 atoms): 11 s on 4 vCPUs (AMD EPYC).", "ωB97X-D3(BJ) relaxations of a neutral species, with its vibrations, and its single points in four functionals and with spin–orbit coupling, and its ions at that structure, its Hartree–Fock orbitals and its dipole in small fields, in PySCF, 3 runs (1 to 3 atoms): 21 to 256 s each on 4 vCPUs (AMD EPYC).", "CCSD(T) in a quadruple-zeta basis, in PySCF, 8 runs (1 to 3 atoms): 8 to 165 s each on 4 vCPUs (AMD EPYC).", "search over the ions' shapes, conformers and spins, with the learned potential OrbMol-v2 (3 atoms): 23 s on 4 vCPUs (AMD EPYC).", "ωB97X-D3(BJ) relaxations of a cation, with its vibrations, and its single points in four functionals and with spin–orbit coupling, in PySCF, 3 runs (1 to 3 atoms): 16 to 75 s each on 4 vCPUs (AMD EPYC).", "ωB97X-D3(BJ) relaxations of an anion, with its vibrations, and its single points in four functionals and with spin–orbit coupling, in PySCF, 2 runs (2 to 3 atoms): 16 to 371 s each on 4 vCPUs (AMD EPYC).", "ωB97X-D3(BJ) relaxations of an anion, in PySCF (1 atoms): 58 s on 4 vCPUs (Intel Xeon).", "a repeat of two charges' ωB97M-V single points, for the orbital between them, in PySCF, 3 runs (3 atoms): 21 to 24 s each on 4 vCPUs (AMD EPYC)."]}